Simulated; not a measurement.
{"formula": "LiYBe2H8", "space_group": "P-3m1", "property": "relaxed structure and formation energy", "method": {"name": "r²SCAN", "program": "dft", "known_error": "On compounds other than oxides and halides in our tests, it missed measured formation enthalpies by 0.06 eV per atom and volumes by 1.6% on average. Its competing phases and elements may have used any of our builds. Put on one zero, their energies agreed within 0.13 meV per atom in nine of ten, but about one magnetic run in fifty ended in another state."}, "notes": ["The hull is built from a list of measured and predicted phases of these elements, in the same method. Most of those were relaxed by a learned potential and then loosely by DFT, which in a few left the potential's cell as it was.", "In our tests the cohesive energies of 22 transition metals missed by 0.4 eV per atom on average, and a compound carries its elements' errors in proportion.", "The formation energy leaves out zero-point energy, which matters with so much hydrogen.", "A label such as H1 counts that element's sites, in the structure's order.", "The formation energy is relative to bcc Li, hcp Y (ferromagnetic in r²SCAN, unlike the real metal; the moments lower that metal by about 40 meV per Y atom), hcp Be and H₂ molecules.", "Our list of phases has no other structure of this formula, so none was compared.", "The gap in r²SCAN is typically 20 to 30% too narrow, by our tests."], "values": {"formation_energy_eV_per_atom": -0.348, "energy_above_hull_meV_per_atom": 28, "cohesive_energy_eV_per_atom": 3.01, "band_gap_eV": 3.64, "gap_is_direct": false, "least_direct_gap_eV": 3.79, "density_g_per_cm3": 1.79, "volume_Å3_per_atom": 9.41, "magnetic_order": "none", "dimensions_of_bonding": 3, "is_polar": false, "nearest_neighbours_Å": {"Be–H": 1.4, "Li–H": 1.89, "Y–H": 2.19}, "neighbours": {"Li": "6 H at 1.89 Å", "Y": "12 H (6 at 2.19 and 6 at 2.61 Å)", "Be": "4 H (3 at 1.40 and 1 at 1.47 Å) [BeH₄ tetrahedron, angles 106 to 113°]", "H1": "1 Be at 1.47 Å and 3 Y at 2.61 Å", "H2": "1 Be at 1.40 Å, 1 Li at 1.89 Å and 1 Y at 2.19 Å"}, "shortest_distances_of_other_pairs_Å": {"Y–Be": 2.97, "Li–Be": 3.16, "Li–Y": 3.19, "Be–Be": 3.85}, "lowest_mixture_of_other_formulas": [{"formula": "BeH2", "space_group": "Ibam", "share_of_atoms": 0.375, "formation_energy_eV_per_atom": -0.09, "structure_is_from": "the Materials Project"}, {"formula": "YH3", "space_group": "P6_3cm", "share_of_atoms": 0.333, "formation_energy_eV_per_atom": -0.714, "structure_is_from": "the Materials Project"}, {"formula": "Li2BeH4", "space_group": "P2_1/c", "share_of_atoms": 0.292, "formation_energy_eV_per_atom": -0.357, "structure_is_from": "the Materials Project"}], "energy_above_that_mixture_meV_per_atom": 28}, "structure": {"cell": {"a": 4.521, "c": 6.379}, "sites": [["Li", "1a", 0, 0, 0], ["Y", "1b", 0, 0, 0.5], ["Be", "2d", "1/3", "2/3", 0.2781], ["H", "2d", "1/3", "2/3", 0.5082], ["H", "6i", 0.1617, 0.8383, 0.2192]], "relaxed_in": "r²SCAN", "before_relaxation": {"source": "a calculated one from the Alexandria database", "space_group": "P-3", "cell": {"a": 4.397, "c": 6.409}, "sites": [["Li", "1a", 0, 0, 0], ["Y", "1b", 0, 0, 0.5], ["Be", "2d", "1/3", "2/3", 0.2695], ["H", "2d", "1/3", "2/3", 0.4994], ["H", "6g", 0.0798, 0.3229, 0.2157]]}}, "notes_on_the_results": {"notes": ["DFT reaches this structure both by itself and after a learned potential has taken the relaxation's first steps. No distortion of lower symmetry was looked for, except any that an order of spins or orbitals brings, so the crystal may be unstable against one.", "The crystal's relaxation began in space group P-3 with 12 atoms in the primitive cell, and ended within 0.03 Å of the higher symmetry of space group P-3m1.", "Through its 6 H, Li shares faces with 2 Y, and corners with 6 Be. Through its 12 H, Y shares faces with 2 Li, and edges with 6 Y and 6 Be. Through its 4 H, Be shares edges with 3 Y, and corners with 3 Li.", "No moments survive from a start with parallel spins.", "The band gap is indirect, from a point near k = (0.16, 0.16, 0.5) to A. The least direct gap lies at A. Here k is in the reciprocal axes of the conventional cell."]}, "run_times": {"relaxation_and_ground_state": ["The learned potential PET-MAD, first guess at the structure, which DFT may not use (12 atoms): 11 s on 4 vCPUs (Intel Xeon).", "r²SCAN single point, 2 runs (12 atoms, 81 k-points, spin-polarised): 8 s each on 4 vCPUs (Intel Xeon).", "r²SCAN relaxation, 3 runs (12 atoms): from 9 s (75 k-points, 8 steps) to 12 s (81 k-points, 9 steps) on 4 vCPUs (Intel Xeon), summing to 31 s.", "r²SCAN relaxation (12 atoms, 384 k-points, 2 steps): 7 s on 16 vCPUs (Intel Xeon).", "r²SCAN single point with band energies, 3 runs (12 atoms, 81 k-points): from 6 s (bands at 47 k-points) to 10 s (bands at 105 k-points) on 4 vCPUs (Intel Xeon), summing to 25 s.", "Together these used 7.4 vCPU-minutes."]}}